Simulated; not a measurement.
{"formula": "Rb3LaPu2Se6", "space_group": "C2/m", "property": "effective masses", "method": {"name": "r²SCAN+rVV10 without spin–orbit coupling or phonons, as the bare bands' conductivity masses, averaged over each edge's carriers at 300 K", "program": "The DFT code and BoltzTraP2 26.3.1", "known_error": "We have no test on magnets or on bands as narrow as its electrons', whose masses depend strongly on the functional, and whose real carriers often hop as small polarons."}, "notes": ["A carrier's mass is the harmonic mean over directions.", "The distance to the next band is the least at one k-point, among the states within 0.1 eV of the edge.", "A density-of-states mass is that of one band with both spins which would hold as many carriers.", "The moments are held in their order, which a real crystal may have lost at 300 K. Another order, even of nearly the same energy, can halve or double a heavy mass.", "Values are capped at 50 mₑ. A heavier mass is only rough, and the interpolation's noise can make it far too light.", "In reality an actinide's 5f bands are much changed by spin–orbit coupling and by correlation, which are left out, so the figures for any edge that is made of them are only a rough guide.", "Coordinates of k are in the reciprocal axes of the conventional cell.", "The remaining notes are on the crystal's structure and ground state.", "A partly filled 5f shell has several states in r²SCAN, and a calculation can end in one that is up to 0.1 eV per atom above the lowest, with another gap and another ranking of the magnetic orders.", "r²SCAN puts the filled 5f levels of plutonium too high and the empty ones too low, so the real gap may be much wider than r²SCAN's.", "r²SCAN+rVV10 can choose the wrong magnetic order, or give one to a crystal that really has none."], "caution": "Some of these results are doubtful; see the notes after them.", "structure": {"cell": {"a": 7.585, "b": 13.046, "c": 8.255, "beta": 107.8}, "sites": [["Rb", "2a", 0, 0, 0], ["Rb", "4g", 0, 0.3349, 0], ["La", "2d", 0, 0.5, 0.5], ["Pu", "4h", 0, 0.1668, 0.5], ["Se", "4i", 0.2272, 0, 0.7005], ["Se", "8j", 0.2368, 0.3299, 0.7014]], "relaxed_in": "r²SCAN+rVV10", "starting_structure": "a calculated one from the Alexandria database"}, "values": {"electron_mass_mₑ": 13, "electron_masses_by_direction_mₑ": {"along a": 8.4, "along b": 8.7, "normal to the ab plane": "over 50"}, "electron_density_of_states_mass_mₑ": 8.1, "effective_density_of_conduction_states_at_300_K_per_cm3": 5.8e+20, "conduction_bottom_at": "Γ", "distance_to_the_next_conduction_band_of_its_spin_eV": 0.02, "distance_to_the_conduction_bottom_of_the_other_spin_eV": 0.92, "hole_mass_mₑ": 1.6, "hole_masses_by_direction_mₑ": {"at 4° from a": 0.76, "along b": 2.1, "at 4° from the normal to the ab plane": 11}, "hole_density_of_states_mass_mₑ": 1.1, "effective_density_of_valence_states_at_300_K_per_cm3": 2.9e+19, "valence_top_at": "Γ", "distance_to_the_next_valence_band_of_its_spin_eV": 0.03, "distance_to_the_valence_top_of_the_other_spin_eV": 1.26}, "ground_state": {"method": "r²SCAN+rVV10", "program": "dft", "energy_above_hull_meV_per_atom": 0, "magnetic_order": "ferromagnetic", "kind_of_order_is_decided_in_this_method": false}, "notes_on_the_results": {"notes": ["Electrons, whose edge lies at Γ: 8.43 mₑ along a, 8.72 along b and 340 normal to the ab plane, with a harmonic mean of 12.7. Their density-of-states mass, that of one band with both spins which would hold as many carriers as all their valleys do, is 8.14 mₑ. At the edge's own wavevector, the next band of its spin lies 0.04 eV higher. Among the states within 0.1 eV of the edge, that vertical distance falls to about 0.02 eV. The other spin's edge lies about 0.92 eV higher.", "HSE06 puts the conduction bottom at zone-boundary point k = (0, 1, 0), so the electrons' masses may differ from these.", "The gap of these bands, 0.69 eV, is well under HSE06's, 2.05, so their edges may be other states than the real ones, or have other shapes.", "The remaining notes are on the crystal's structure and ground state.", "The ground state's moments on plutonium are the spins alone, without the orbital moments that spin–orbit coupling brings. The real moments on plutonium, and their order, may be quite different, or they may vanish.", "The magnetic order is undecided, since the lowest states are too close to rank with confidence.", "The gap depends on the order: in r²SCAN+rVV10 and on the same k-points, another state, with opposed spins and no net moment, has a gap that is 0.25 eV wider."]}, "run_times": {"this_property": ["r²SCAN+rVV10 single point with band energies, 5 runs (12 atoms, 120 k-points, spin-polarised): from 2.1 min (bands at 52 k-points) to 5.7 min (bands at 245 k-points) on 16 vCPUs (Intel Xeon), summing to 20 min.", "BoltzTraP2, band interpolation and Boltzmann transport (12 atoms, 9 bands, 513 irreducible k-points): 7 s on 4 vCPUs (Intel Xeon).", "Together these used 5.2 vCPU-hours."]}}